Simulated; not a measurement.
{"formula": "Sc(TeO3)Cl", "space_group": "Pnma", "property": "relaxed structure and formation energy", "method": {"name": "r²SCAN", "program": "dft", "known_error": "On oxides and halides in our tests, it missed measured formation enthalpies by 0.07 eV per atom and volumes by 1% on average. Its competing phases and elements may have used any of our builds. Put on one zero, their energies agreed within 0.13 meV per atom in nine of ten, but about one magnetic run in fifty ended in another state."}, "notes": ["A learned potential took the relaxation's first steps, and DFT finished it. No distortion of lower symmetry was looked for, except any that an order of spins or orbitals brings, so the crystal may be unstable against one.", "The values with spin–orbit coupling rest on a further run, with no atom moved. All the others leave it out.", "The hull is built from a list of measured and predicted phases of these elements, in the same method. Most of those were relaxed by a learned potential and then loosely by DFT, which in a few left the potential's cell as it was.", "In our tests the cohesive energies of 22 transition metals missed by 0.4 eV per atom on average, and a compound carries its elements' errors in proportion.", "A label such as O1 counts that element's sites, in the structure's order.", "The formation energy is relative to hcp Sc (ferromagnetic in r²SCAN, unlike the real metal; the moments lower that metal by about 40 meV per Sc atom), trigonal Te, Cl₂ molecules and O₂ molecules.", "Our list of phases has no other structure of this formula, so none was compared.", "The gap in r²SCAN is typically 20 to 30% too narrow, by our tests."], "values": {"formation_energy_eV_per_atom": -2.233, "energy_above_hull_meV_per_atom": 0, "cohesive_energy_eV_per_atom": 4.92, "band_gap_eV": 4.09, "gap_is_direct": false, "least_direct_gap_eV": 4.19, "density_g_per_cm3": 4.09, "volume_Å3_per_atom": 17.33, "magnetic_order": "none", "formation_energy_with_spin_orbit_eV_per_atom": -2.224, "band_gap_with_spin_orbit_eV": 4.05, "least_direct_gap_with_spin_orbit_eV": 4.14, "dimensions_of_bonding": 3, "is_polar": false, "nearest_neighbours_Å": {"Te–O": 1.85, "Sc–O": 2.02, "Sc–Cl": 2.65}, "neighbours": {"Sc": "5 O (1 at 2.02, 2 at 2.09 and 2 at 2.21 Å) and 2 Cl at 2.65 and 2.86 Å [ScO₅Cl₂ pentagonal bipyramid]", "Te": "3 O (1 at 1.85 and 2 at 1.89 Å) [TeO₃ trigonal pyramid]", "Cl": "2 Sc at 2.65 and 2.86 Å (146° apart)", "O1": "1 Te at 1.85 Å and 1 Sc at 2.02 Å (Te–O–Sc 133°)", "O2": "1 Te at 1.89 Å and 2 Sc at 2.09 and 2.21 Å"}, "shortest_distances_of_other_pairs_Å": {"Sc–Sc": 3.52}, "lowest_mixture_of_other_formulas": [{"formula": "ScTe2O5Cl", "space_group": "P-1", "share_of_atoms": 0.75, "formation_energy_eV_per_atom": -1.837, "structure_is_by_analogy": true}, {"formula": "ScOCl", "space_group": "R-3m", "share_of_atoms": 0.25, "formation_energy_eV_per_atom": -3.274, "structure_is_by_analogy": true}], "energy_above_that_mixture_meV_per_atom": -36}, "structure": {"cell": {"a": 7.297, "b": 6.53, "c": 8.728}, "sites": [["Sc", "4c", 0.082, 0.25, 0.032], ["Te", "4c", 0.1836, 0.25, 0.6341], ["Cl", "4c", 0.4209, 0.25, 0.1958], ["O", "4c", 0.2378, 0.25, 0.8412], ["O", "8d", 0.1359, 0.5605, 0.0707]], "relaxed_in": "r²SCAN", "before_relaxation": {"source": "a guess, made by putting other elements into another crystal's structure, and relaxing or resizing it with learned potentials", "space_group": "Pnma", "cell": {"a": 7.219, "b": 6.552, "c": 8.772}, "sites": [["Sc", "4c", 0.0827, 0.25, 0.0327], ["Te", "4c", 0.1811, 0.25, 0.636], ["Cl", "4c", 0.4218, 0.25, 0.1942], ["O", "4c", 0.24, 0.25, 0.8428], ["O", "8d", 0.1357, 0.561, 0.0705]]}}, "notes_on_the_results": {"notes": ["Through its 2 Cl and 5 O, Sc shares edges with 2 Sc and 1 Te, and corners with 2 Sc and 3 Te. Through its 3 O, Te shares an edge with 1 Sc, and corners with 3 Sc.", "The relaxed crystal is itself among the listed phases, one built by analogy with a form of ScSeClO₃.", "No moments survive from a start with parallel spins.", "The band gap is indirect, from a point near k = (0.5, 0.25, 0) to the zone-boundary point k = (0.5, 0.5, 0.5). The least direct gap lies at a point near k = (0.43, 0.41, 0.04). Here k is in the reciprocal axes of the conventional cell."]}, "run_times": {"relaxation_and_ground_state": ["The learned potential PET-MAD, first guess at the structure, which DFT may not use (24 atoms): 12 s on 4 vCPUs (AMD EPYC).", "r²SCAN single point, 2 runs (24 atoms): 25 s (3×3×3 k-mesh) and 35 s (24 k-points, spin-polarised) on 4 vCPUs (Intel Xeon).", "r²SCAN single point (24 atoms, 96 k-points): 16 s on 16 vCPUs (Intel Xeon).", "r²SCAN relaxation (24 atoms, 24 k-points, 6 steps): 16 s on 16 vCPUs (Intel Xeon).", "r²SCAN single point with band energies, 3 runs (24 atoms, 24 k-points): from 16 s (bands at 40 k-points) to 22 s (bands at 54 k-points) on 16 vCPUs (Intel Xeon), summing to 58 s.", "r²SCAN single point with band energies (24 atoms, 24 k-points, bands at 5 k-points): 33 s on 4 vCPUs (Intel Xeon).", "r²SCAN+SOC single point with band energies (24 atoms, 3×3×3 k-mesh, bands at 16 k-points): 31 s on 16 vCPUs (Intel Xeon).", "Together these used 39 vCPU-minutes."]}}